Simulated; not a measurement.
{"formula": "NaBeB3O6", "space_group": "Pna2_1", "property": "Seebeck coefficient against doping and temperature", "of": {"carriers": "electrons"}, "method": {"name": "Boltzmann equation at a constant relaxation time, on r²SCAN's bands with spin–orbit coupling", "program": "The DFT code and BoltzTraP2 26.3.1", "known_error": "In our only tests with gaps over 1 eV in r²SCAN, on three oxides and TiCoSb, whose gaps reach 2.2 eV, it fell short of all 14 measured coefficients, typically by a third. Our checks add no k-points between the lines that a note describes, so a value can occasionally be off by several times what they show, above all where many bands cross near an edge, as in a supercell."}, "notes": ["Each mass is that of one parabolic band with as many electrons and the same conductivity or Seebeck coefficient.", "The values without an axis are for grains of all orientations side by side.", "While one sign of carrier conducts, the coefficient depends on how the relaxation time changes with energy, and not on its length. The second set of values has scattering in proportion to the density of states, which in doped crystals missed measurements by more, nearly always falling short, and sometimes had the wrong sign.", "The highest power factor is sought among the dopings of 10¹⁷ to 10²¹ per cm³ that give the coefficient the carriers' own sign, and leave the Fermi level within 0.5 eV of the gap.", "Doping only moves the Fermi level in the static crystal's bands, which is crude at 10²¹ per cm³. Phonon drag and polarons are left out, and whether the crystal can be so doped or so heated isn't calculated.", "The remaining notes are on the crystal's structure and ground state.", "The gap in r²SCAN is typically 20 to 30% too narrow, by our tests."], "caution": "Some of these results are doubtful; see the notes after them.", "values": {"net_doping_per_cm3": [1e+18, 1e+19, 1e+20, 1e+21], "seebeck_coefficient_microvolt_per_K": {"300 K": [-429, -236, -82, null], "600 K": [-519, -323, -143, null], "900 K": [-572, -375, -187, null]}, "seebeck_coefficient_with_scattering_by_density_of_states_microvolt_per_K": {"300 K": [-384, -195, -55, null], "600 K": [-472, -277, -105, null], "900 K": [-524, -327, -144, null]}, "seebeck_coefficient_by_axis_microvolt_per_K": {"a": {"300 K": [-429, -236, -81, null], "600 K": [-519, -322, -142, null], "900 K": [-572, -375, -187, null]}, "b": {"300 K": [-429, -236, -82, null], "600 K": [-519, -323, -143, null], "900 K": [-571, -373, -185, null]}, "c": {"300 K": [-429, -237, -82, null], "600 K": [-520, -324, -144, null], "900 K": [-574, -376, -189, null]}}, "conductivity_over_relaxation_time_1e18_per_ohm_m_s": {"300 K": [0.046, 0.46, 4.5, null], "600 K": [0.045, 0.45, 4.4, null], "900 K": [0.044, 0.44, 4.3, null]}, "conductivity_over_relaxation_time_by_axis_1e18_per_ohm_m_s": {"a": {"300 K": [0.048, 0.48, 4.7, null], "600 K": [0.047, 0.47, 4.6, null], "900 K": [0.046, 0.46, 4.5, null]}, "b": {"300 K": [0.038, 0.38, 3.7, null], "600 K": [0.038, 0.37, 3.7, null], "900 K": [0.037, 0.36, 3.6, null]}, "c": {"300 K": [0.052, 0.52, 5.1, null], "600 K": [0.051, 0.51, 5.0, null], "900 K": [0.05, 0.5, 4.9, null]}}, "fermi_level_above_the_conduction_band_bottom_eV": {"300 K": [-0.06, 0.0, 0.12, null], "600 K": [-0.18, -0.06, 0.11, null], "900 K": [-0.32, -0.14, 0.08, null]}, "conductivity_mass_in_electron_masses": {"300 K": [0.61, 0.61, 0.63, null], "600 K": [0.62, 0.62, 0.64, null], "900 K": [0.64, 0.64, 0.65, null]}, "seebeck_mass_in_electron_masses": {"300 K": [0.61, 0.61, 0.61, null], "600 K": [0.61, 0.61, 0.62, null], "900 K": [0.61, 0.61, 0.62, null]}, "highest_power_factor_over_relaxation_time_1e10_W_per_m_K2_s": {"300 K": 3.3, "600 K": 9.1, "900 K": 16}, "doping_at_that_power_factor_per_cm3": {"300 K": 4e+19, "600 K": 1e+20, "900 K": 2e+20}, "seebeck_coefficient_at_that_power_factor_microvolt_per_K": {"300 K": -132, "600 K": -133, "900 K": -138}, "gap_of_these_bands_eV": 6.06}, "structure": {"cell": {"a": 9.2, "b": 11.881, "c": 4.335}, "sites": [["Na", "4a", 0.1744, 0.1121, 0], ["Be", "4a", 0.0911, 0.5436, 0.0622], ["B", "4a", 0.0683, 0.7574, 0.1091], ["B", "4a", 0.083, 0.3356, 0.2274], ["B", "4a", 0.2222, 0.8976, 0.3869], ["O", "4a", 0.029, 0.2392, 0.3617], ["O", "4a", 0.0382, 0.4409, 0.2978], ["O", "4a", 0.1039, 0.8651, 0.2105], ["O", "4a", 0.1134, 0.6612, 0.2321], ["O", "4a", 0.1948, 0.3131, 0.0238], ["O", "4a", 0.2442, 0.506, 0.9164]], "relaxed_in": "r²SCAN", "starting_structure": "a measured one from the Crystallography Open Database"}, "ground_state": {"method": "r²SCAN", "program": "dft", "energy_above_hull_meV_per_atom": 9, "magnetic_order": "none"}, "notes_on_the_results": {"notes": ["The bands have a gap of 6.06 eV, against a gap of 6.06 eV without spin–orbit coupling.", "Within 0.3 eV of their bottom, the conduction bands have minima at Γ (one valley).", "The sums count the calculated bands' states within 1.2 eV of the band edges, with BoltzTraP2's limit on the Fermi function's argument (fd._FD_XMAX) set to 60. For the second set, our script finds the mean squared velocity at each energy in bins of 0.005 meV, on up to eight randomly shifted k-meshes.", "BoltzTraP2 interpolated the bands from 405 k-points that symmetry leaves distinct, and misses further points near the edges by about 1 meV. The crystal's lattice planes lie up to 11.9 Å apart, so each k-point near a band edge was put on a line of 16 across the zone, at right angles to those planes. As a check, the sums were repeated with lines of half as many, and with a Fourier series that is smoother from one line to the next, each time with other random shifts. That changes the given tables of Seebeck coefficients and conductivities by 2% or less, with a coefficient's size taken as at least 86 μV/K and at most 500.", "A null Seebeck coefficient at one doping is where the Fermi level would lie over 0.5 eV beyond the gap, which wasn't calculated."]}, "run_times": {"this_property": ["r²SCAN+SOC single point with band energies, 3 runs (44 atoms, 24 k-points): from 57 s (bands at 24 k-points) to 3.3 min (bands at 75 k-points) on 16 vCPUs (Intel Xeon), summing to 5.6 min.", "r²SCAN+SOC single point with band energies, 2 runs (44 atoms, 24 k-points, bands at 158 k-points): 5.2 to 10 min each on 16 vCPUs (Intel Xeon).", "BoltzTraP2, band interpolation and Boltzmann transport, 3 runs (44 atoms, 54 bands): from 50 s (219 irreducible k-points) to 2.1 min (405 irreducible k-points) on 4 vCPUs (AMD EPYC), summing to 3.8 min.", "BoltzTraP2, band interpolation and search for valleys (44 atoms, 54 bands, 95 irreducible k-points): 3 s on 4 vCPUs (AMD EPYC).", "Together these used 5.8 vCPU-hours."]}}